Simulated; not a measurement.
{"formula": "ZnBe3Se4", "space_group": "P-43m", "property": "lattice thermal conductivity", "of": {"temperature_K": 600}, "method": {"name": "the phonons' Boltzmann equation with three-phonon, four-phonon and isotope scattering, and wave-like tunnelling between branches, on forces from r²SCAN", "program": "The DFT code, phono3py 4.13 and FourPhonon 1.3, with our own scripts for the force constants", "known_error": "In our test of r²SCAN near 300 K on 44 crystals that are bonded in three dimensions, it lay typically 13% above single crystals' measured values and 50% above polycrystals', and one in ten was off by a factor of 2."}, "notes": ["Zn and Be are ordered here on sites with like surroundings, over which a real sample may mix them at random. The conductivity is the ordered model's. Scattering by disorder is left out, so the disordered alloy's may be several times lower, above all where it mixes unlike masses.", "The conductivity is a mean over directions, for the perfect lattice as it is at 0 K, whether or not that survives to this temperature.", "The force constants were fitted to the forces in 78 randomly displaced supercells, with Born charges found by perturbation theory with r²SCAN.", "The strongest bonds set the cubic forces' share, which says little of a loosely held atom.", "The carriers' medians are weighted by the heat that each mode carries, and that of the free path needn't be the product of the other two. These medians follow whichever modes still carry the heat, so more scattering can raise them.", "Branches are counted from the lowest at each wavevector.", "The phonons' mesh has 1,331 wavevectors, and a listed mode's share of the heat is that of all its equivalent wavevectors together. The modes nearest Γ also stand for the longer waves that the mesh misses, so their shares, and those of the lowest frequencies, depend on the mesh.", "Tunnelling between branches is in the conductivity, and is left out of the shares of the heat and of the medians.", "The grains' walls are taken to scatter every phonon.", "Wavevectors q are in the reciprocal axes of the conventional cell.", "The remaining notes are on the crystal's structure and ground state.", "The gap in r²SCAN is typically 20 to 30% too narrow, by our tests."], "structure": {"cell": {"a": 5.293}, "sites": [["Zn", "1a", 0, 0, 0], ["Be", "3c", 0, 0.5, 0.5], ["Se", "4e", 0.2618, 0.2618, 0.2618]], "relaxed_in": "r²SCAN", "starting_structure": "a calculated one, made by putting other elements into a structure from the Materials Project or the Crystallography Open Database and relaxing it with the learned potential PET-OMat"}, "values": {"conductivity_W_per_m_K": 13, "isotopically_pure_conductivity_W_per_m_K": 14, "conductivity_in_100_nm_grains_W_per_m_K": 7.1, "frequency_below_which_heat_is_carried_in_100_nm_grains_cm-1": {"50%": 86, "90%": 173}, "percent_of_heat_by_the_lowest_three_branches_in_100_nm_grains": 57, "lattice_thermal_diffusivity_mm2_per_s": 6.1, "isochoric_heat_capacity_MJ_per_m3_K": 2.13, "heat_carriers": {"median_free_path_nm": 66, "median_speed_km_per_s": 2.7, "median_lifetime_ps": 19, "percent_of_heat_capacity_that_carries_half_the_heat": 1.3}, "frequency_below_which_heat_is_carried_cm-1": {"50%": 61, "90%": 158}, "percent_of_heat_by_frequency_cm-1": {"0 to 40": 26, "40 to 60": 23, "60 to 80": 16, "80 to 100": 6, "100 to 120": 7, "120 to 140": 5, "140 to 160": 6, "160 to 180": 6, "over 180": 4}, "percent_of_heat_by_branch": {"1": 31, "2": 20, "3": 22, "4": 1, "5": 2, "6": 3, "7 to 24": 21}, "modes_that_carry_the_most_heat": [{"branch": 3, "at": "q = (1/11, 0, 0)", "equivalent_wavevectors": 6, "frequency_cm-1": 29, "speed_km_per_s": 5.0, "lifetime_ps": 150, "percent_of_heat": 7.0}, {"branch": 3, "at": "q = (1/11, 1/11, 0)", "equivalent_wavevectors": 12, "frequency_cm-1": 45, "speed_km_per_s": 5.3, "lifetime_ps": 52, "percent_of_heat": 4.6}, {"branch": 1, "at": "q = (1/11, 1/11, 0)", "equivalent_wavevectors": 12, "frequency_cm-1": 21, "speed_km_per_s": 2.6, "lifetime_ps": 180, "percent_of_heat": 3.7}, {"branch": 1, "at": "q = (2/11, 1/11, 1/11)", "equivalent_wavevectors": 24, "frequency_cm-1": 41, "speed_km_per_s": 2.9, "lifetime_ps": 86, "percent_of_heat": 3.5}, {"branch": 1, "at": "q = (1/11, 0, 0)", "equivalent_wavevectors": 6, "frequency_cm-1": 20, "speed_km_per_s": 3.5, "lifetime_ps": 140, "percent_of_heat": 3.1}, {"branch": 2, "at": "q = (1/11, 0, 0)", "equivalent_wavevectors": 6, "frequency_cm-1": 20, "speed_km_per_s": 3.5, "lifetime_ps": 140, "percent_of_heat": 3.1}, {"branch": 1, "at": "q = (2/11, 1/11, 0)", "equivalent_wavevectors": 24, "frequency_cm-1": 37, "speed_km_per_s": 3.2, "lifetime_ps": 61, "percent_of_heat": 3.0}, {"branch": 2, "at": "q = (2/11, 1/11, 1/11)", "equivalent_wavevectors": 24, "frequency_cm-1": 43, "speed_km_per_s": 2.8, "lifetime_ps": 63, "percent_of_heat": 2.4}], "heat_capacity_weighted_anharmonic_linewidth_percent_of_frequency": 1.4, "cubic_forces_at_classical_thermal_displacements_percent_of_harmonic": 23, "four_phonon_percent_of_heat_carrying_phonons_scattering": 14, "tunnelling_percent_of_conductivity": 1}, "ground_state": {"method": "r²SCAN", "program": "dft", "energy_above_hull_meV_per_atom": 25, "magnetic_order": "none"}, "notes_on_the_results": {"notes": ["The conductivity would be 17% higher without four-phonon scattering, and 2% lower in the relaxation-time approximation.", "Our own correction for the longest sound waves, which phono3py's mesh samples poorly, gives 11% of the conductivity.", "By the fitted force constants, the lowest optical mode at Γ is 107 cm⁻¹, with 59% of its kinetic energy on Se and 37% on Zn; and the lowest mode of the waves that double the cell, at R, is 77 cm⁻¹, with 53% of its kinetic energy on Se and 45% on Zn.", "A separate calculation of its harmonic spectrum, by frozen waves, found no imaginary mode at its own wavevectors."]}, "run_times": {"this_property": ["Drawing of randomly displaced supercells: 1 s on 4 vCPUs (AMD EPYC).", "r²SCAN single point, 30 runs: from 9 s to 18 s (both of those: 40 atoms, 12 k-points) on 16 vCPUs (AMD EPYC), summing to 6.5 min.", "r²SCAN single point, 52 runs: from 13 s (24 atoms, 9 k-points) to 29 s (40 atoms, 9 k-points) on 4 vCPUs (AMD EPYC), summing to 20 min.", "r²SCAN DFPT permittivity and Born charges with their ground state (8 atoms, 54 k-points, further k-points of its own for the field's response): 15 s on 4 vCPUs (AMD EPYC).", "phono3py and FourPhonon, phonon Boltzmann transport with three-phonon scattering and randomly sampled four-phonon processes, after a fit of force constants to given forces (8 atoms, 1,331 three-phonon q-points): 58 s on 16 vCPUs (Intel Xeon).", "Together these used 3.4 vCPU-hours."]}}